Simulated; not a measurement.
{"formula": "Na2Al(OH)4Cl", "space_group": "P4/nmm", "property": "lattice thermal conductivity", "of": {"temperature_K": 600}, "method": {"name": "the phonons' Boltzmann equation with three-phonon, four-phonon and isotope scattering, and wave-like tunnelling between branches, on forces from r²SCAN", "program": "The DFT code, phono3py 4.13 and FourPhonon 1.3, with our own scripts for the force constants", "known_error": "In our tests near 300 K, some in PBEsol, crystals that were too anharmonic for this method or had imaginary modes came out at 0.3 to 4 times the measured value."}, "notes": ["The crystal is taken as perfectly ordered, and any mixing of its elements on one kind of site, as in a solid solution, would usually lower the conductivity, and greatly if their masses differ widely.", "Wavevectors q are in the reciprocal axes of the conventional cell.", "The remaining notes are on the crystal's structure and ground state.", "The gap in r²SCAN is typically 20 to 30% too narrow, by our tests."], "caution": "Some of these results are doubtful; see the notes after them.", "structure": {"origin_choice": 2, "cell": {"a": 7.509, "c": 4.999}, "sites": [["Na", "4d", 0, 0, 0], ["Al", "2b", 0.75, 0.25, 0.5], ["O", "8i", 0.25, 0.5641, 0.2836], ["H", "8i", 0.25, 0.0424, 0.3926], ["Cl", "2c", 0.25, 0.25, 0.7355]], "relaxed_in": "r²SCAN", "starting_structure": "a calculated one from the Materials Project"}, "values": {"conductivity_W_per_m_K": null}, "ground_state": {"method": "r²SCAN", "program": "dft", "energy_above_hull_meV_per_atom": 6, "magnetic_order": "none"}, "notes_on_the_results": {"notes": ["The conductivity isn't settled, since the calculation gives its phonons a mean width of 31.8% of their frequencies, counting none as over 100%, which is too wide for the method, whose limit is 8%. That width may be the method's error, since the crystal has stiff bonds, with phonons up to 3714 cm⁻¹, and where such bonds swing, as in a molecular ion, this method can overstate four-phonon scattering. Without four-phonon scattering, whose calculated rates are unsure once they are so high, the mean width would be 5.3%. The fitted force constants give no imaginary phonon.", "The solution itself came to 2.04 W/(m K), as a mean over directions. That and the figures below may be far off, and count as no values. In our tests, crystals that were too anharmonic mostly came out at 0.4 to 0.9 times their measured conductivities, but CuI at 4 times. The force constants were fitted to the forces in 58 randomly displaced supercells, with Born charges found by perturbation theory with r²SCAN.", "By direction, the solution came to 2.01 W/(m K) in the plane of a and b, and 2.09 along c.", "The heat capacity is 2.82 MJ/(m³ K). In displacements as large as classical thermal motion's, the cubic forces are 29% of the harmonic ones. The strongest bonds set that figure, which says little of a loosely held atom. Over all the modes, most of which carry little heat, the phonons' widths are on average 31.8% of their frequencies, and would be 5.3% without four-phonon scattering. Four-phonon collisions make 34% of the scattering of those that carry the heat.", "Half of the heat is carried by phonons below 62 cm⁻¹, and nine tenths below 182, in a spectrum that reaches 3714 and whose widest gap runs from 1060 to 3655. Half is carried by free paths of over 4.4 nm, in modes that hold 1.0% of the heat capacity. Half is carried by phonons that are faster than 2.6 km/s, and half by those that live longer than 1.5 ps. These medians follow whichever modes still carry the heat, so more scattering can raise them.", "By frequency, 37% of the heat is carried below 50 cm⁻¹, and from there, in steps of 25 cm⁻¹, the shares are 27, 12, 6, 3, 4, 3 and 3%, with 5% above 225. By branch, counted from the lowest at each wavevector, the first 6 carry 31, 17, 25, 3, 2 and 1%, and the other 66 together 21%.", "These are the 8 modes with the largest shares of the heat on this mesh of 225 wavevectors, each with its number of equivalent wavevectors, its frequency, speed and lifetime, and their joint share: branch 3 at q = (1/5, 0, 0), ×4, 44 cm⁻¹, 4.8 km/s, 4.2 ps, 7.3%; branch 1 at q = (1/5, 0, 1/9), ×8, 30 cm⁻¹, 2.6 km/s, 7.5 ps, 5.9%; branch 3 at q = (1/5, 0, 1/9), ×8, 63 cm⁻¹, 5.1 km/s, 1.5 ps, 4.6%; branch 3 at q = (0, 0, 1/9), ×2, 38 cm⁻¹, 5.1 km/s, 5.5 ps, 4.0%; branch 1 at q = (1/5, 1/5, 0), ×4, 34 cm⁻¹, 2.6 km/s, 7.0 ps, 3.0%; branch 1 at q = (1/5, 0, 0), ×4, 25 cm⁻¹, 2.8 km/s, 4.0 ps, 2.3%; branch 1 at q = (2/5, 1/5, 1/9), ×16, 58 cm⁻¹, 2.5 km/s, 2.0 ps, 2.1%; branch 2 at q = (1/5, 0, 1/9), ×8, 36 cm⁻¹, 3.0 km/s, 2.0 ps, 2.1%. The modes nearest Γ also stand for the longer waves that the mesh misses, so their shares, and those of the lowest frequencies, depend on the mesh. The four-phonon rates are sampled at random, so the lifetime and share of a mode that is scattered mostly that way can be far off.", "It would be 29% higher without four-phonon scattering, the same with one isotope of each element, and the same by relaxation times. Tunnelling between modes gives 65% of it, or 1.3 W/(m K), which is left out of the shares of the heat above. Our own correction for the longest sound waves, which phono3py's mesh samples poorly, gives 5% of the conductivity. In grains of 100 nm, whose walls scatter every phonon, it is 1.98 W/(m K), or 97% as much. That includes 1.3 W/(m K) of tunnelling, which was calculated again with the walls' scattering added to the modes' widths. Of the heat in those grains, tunnelling aside, half is carried below 63 cm⁻¹ and nine tenths below 188, and the lowest three branches carry 71%. With tunnelling, the conductivity within such a grain is 1.96 W/(m K) along a, 1.96 along b and 2.03 along c. Tunnelling isn't calculated again for the mean values without four-phonon scattering and with one isotope of each element, but is held at 1.3 W/(m K).", "By the fitted force constants, the lowest optical mode at Γ is 97 cm⁻¹, moving the atoms mostly perpendicular to c, with 89% of its kinetic energy on Na and 11% on O; and the lowest mode of the waves that double the cell, at X, is 61 cm⁻¹, moving the atoms mostly perpendicular to c, with 31% of its kinetic energy on O, 28% on Na, 27% on Cl and 12% on Al. A mode can be low because its atoms are heavy, so these shares needn't show which atom is held most loosely.", "At 600 K its phonons are strongly damped. Heat then also shifts their frequencies, which is left out, and can change the value by a third or more. The widths and the four-phonon share may be too high, and the conductivity too low, since the crystal has stiff bonds, with phonons up to 3714 cm⁻¹, and where such bonds swing, as in a molecular ion, this method can overstate four-phonon scattering. Hydrogen's zero-point motion is large, and its effect on the force constants is left out. In our test, r²SCAN gave LiH 1.5 times its measured conductivity, and NaH 3 times a pressed pellet's.", "A separate calculation of its harmonic spectrum, by frozen waves, found no imaginary mode at its own wavevectors."]}, "run_times": {"this_property": ["Drawing of randomly displaced supercells: 2 s on 4 vCPUs (AMD EPYC).", "r²SCAN single point, 52 runs: from 7 s (120 atoms, 2 k-points) to 20 s (120 atoms, 2×2×2 k-mesh) on 16 vCPUs (AMD EPYC), summing to 8.3 min.", "r²SCAN single point, 10 runs: from 14 s (96 atoms, 2 k-points) to 23 s (72 atoms, 4 k-points) on 4 vCPUs (AMD EPYC), summing to 2.8 min.", "r²SCAN DFPT permittivity and Born charges with their ground state (24 atoms, 45 k-points, further k-points of its own for the field's response): 9 s on 16 vCPUs (AMD EPYC).", "phono3py and FourPhonon, phonon Boltzmann transport with three-phonon scattering and randomly sampled four-phonon processes, after a fit of force constants to given forces (24 atoms, 225 three-phonon q-points): 3.0 min on 16 vCPUs (AMD EPYC).", "Together these used 3.2 vCPU-hours."]}}